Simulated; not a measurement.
{"formula": "K2Tl12O7", "space_group": "P-3", "property": "electric field gradients and quadrupole couplings", "method": {"name": "r²SCAN+rVV10", "program": "dft", "known_error": "In our tests on 74 crystals, 83 quadrupole couplings of various elements lay typically 10% from the measured ones, and within 25% four times in five, though small ones can be far off."}, "notes": ["The gradients are for atoms at rest. Vzz is the tensor's principal value of largest size. A coupling is the size of eQVzz/h, for the isotope's tabulated quadrupole moment Q (Stone, IAEA, INDC(NDS)-0833, 2021). A site's number counts its element's sites in the structure's order.", "Spin–orbit coupling is left out, which can move the gradients at and beside Tl. In our tests it moved some heavy elements' by next to nothing, and Bi's in Bi₂Se₃ by over half.", "We haven't compared a gradient at Tl1 and Tl2 with measurement, so the known error doesn't cover it.", "The remaining notes are on the crystal's structure and ground state.", "The gap in r²SCAN+rVV10 is typically 20 to 30% too narrow, by our tests."], "structure": {"cell": {"a": 9.318, "c": 6.349}, "sites": [["K", "2d", "1/3", "2/3", 0.2692], ["Tl", "6g", 0.0491, 0.2368, 0.2375], ["Tl", "6g", 0.1022, 0.478, 0.7774], ["O", "1a", 0, 0, 0], ["O", "6g", 0.1332, 0.7105, 0.005]], "relaxed_in": "r²SCAN+rVV10", "starting_structure": "a guess, made by putting other elements into another crystal's structure, and relaxing or resizing it with learned potentials"}, "values": {"sites": {"K": {"Vzz_1e21_V_per_m2": -1.02, "asymmetry": 0.0, "Vzz_axis": "along c", "isotope": "39K", "quadrupole_coupling_size_MHz": 1.49, "highest_NQR_line_MHz": 0.745}, "Tl1": {"Vzz_1e21_V_per_m2": -16.5, "asymmetry": 0.16}, "Tl2": {"Vzz_1e21_V_per_m2": -16.5, "asymmetry": 0.1}, "O1": {"Vzz_1e21_V_per_m2": -1.08, "asymmetry": 0.0, "isotope": "17O", "quadrupole_coupling_size_MHz": 0.668, "highest_NQR_line_MHz": 0.2}, "O2": {"Vzz_1e21_V_per_m2": -3.34, "asymmetry": 0.57, "isotope": "17O", "quadrupole_coupling_size_MHz": 2.07, "highest_NQR_line_MHz": 0.586}}}, "ground_state": {"method": "r²SCAN+rVV10", "program": "dft", "energy_above_hull_meV_per_atom": 0, "magnetic_order": "none"}, "run_times": {"this_property": ["r²SCAN+rVV10 single point with electric field gradients (21 atoms, 96 k-points): 15 s on 16 vCPUs (Intel Xeon)."]}}